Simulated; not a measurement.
{"material": "amorphous Si₅₉B₃₂Al₉ oxynitride with 6% N", "nominal_atomic_percent": {"Al": 3.28, "B": 11.67, "N": 3.81, "O": 59.73, "Si": 21.51}, "how_its_cells_were_made": "The learned potential PET-MAD-S 1.6 cooled 6 melts of about 99 atoms (starting temperature 4100 to 4500 K) at 110 to 120 K/ps, with its pressure corrected to DFT's, to 45% of their starting temperature, and then to 300 K in a few ps. VASP, in r²SCAN+rVV10 without spin, then relaxed each glass's atoms and volume at 0 K. Springs kept the hot anions from pairing. So fast a quench leaves more disorder than a real glass has, and the composition may really crystallise or unmix.", "caution": "Some of these results are doubtful; see the notes after them.", "cells": 6, "density": {"method": "The volume that VASP's r²SCAN+rVV10 gave after the learned potential's quench.", "known_error": "It was 4% from the measured density (root mean square) in 45 oxide glasses and dense films.", "g_per_cm3": 2.16}, "thermal_conductivity": {"method": "Calculated by the harmonic theory of Allen and Feldman, in r²SCAN+rVV10 without spin, by our plane-wave PAW DFT code. That relaxed each cell's atoms again at its volume, to 0.003 eV/Å, and found its force constants by perturbation theory, at 500 eV and Γ. They were interpolated to 4×4×4 wavevectors, with the long-ranged forces of the Born charges. A mode's diffusivity sums its couplings to the others by the heat flux, and we gave that sum's delta function a Gaussian's standard deviation of 1.6 to 1.8 meV, which is four spacings of the lower half of the modes. The modes have Bose–Einstein statistics, and the structure is frozen at every temperature. Anharmonicity, the long free paths of sound waves, any electrons' heat and a film's interfaces are left out.", "known_error": "It usually reads low, and it failed its check on films. For about 55 bulk oxide glasses at room temperature, it gave a median 0.8 of the measured value, and 0.65 to 1.1 for eight in ten. About a quarter of those were measured as diffusivities, which we multiplied by our own heat capacities. For 19 oxide and nitride films the median was 0.8 too, but that range was 0.5 to 1.6, and it predicted the changes between one laboratory's films no better than assuming none. In–Zn and In–Ga–Zn oxides read 0.45 to 0.75, and no oxide of Hf or Zr could be checked. Other temperatures are nearly unchecked, and the cold values can be much lower still, as Si₃N₄'s was at 100 K.", "numerical_tests": "In tests on three to fourteen oxide cells each, other k-points, a higher cutoff or HSE06 moved the value at 300 K by under 2%. Twice the atoms moved Al₂O₃'s by 2%, and SiO₂'s by −1 ± 8%. VASP's force constants, with our own sum, agreed within 3% in two cells.", "cautions": ["Some of these results are doubtful; see the notes after them."], "at_300_k_w_per_m_k": 0.79, "its_standard_error_over_the_cells": 0.01, "by_cell_at_300_k_w_per_m_k": {"1": 0.832, "2": 0.77, "3": 0.802, "4": 0.799, "5": 0.807, "6": 0.728}, "thermal_diffusivity_at_300_k_mm2_per_s": 0.47, "by_temperature_w_per_m_k": {"100 K": 0.385, "150 K": 0.536, "200 K": 0.646, "250 K": 0.727, "300 K": 0.79, "400 K": 0.878, "500 K": 0.935, "600 K": 0.973}, "notes_on_the_results": {"cautions": ["In cell 6, some interpolated modes away from Γ are imaginary, and are left out."]}}, "minimum_thermal_conductivity": {"method": "Cahill and Pohl's formula, for comparison, with the speeds of sound from Voigt's averages of VASP's r²SCAN+rVV10 elastic constants. For those a learned potential proposed how the ions follow a strain.", "known_error": "For about 75 oxides and nitrides, the value at 300 K was a median 1.0 times the measured one, and 0.7 to 1.6 for eight in ten. Such cells' Young's moduli average about a fifth under the measured ones, so the speeds are probably a tenth low.", "longitudinal_and_transverse_speeds_km_per_s": [5.82, 3.35], "at_300_k_w_per_m_k": 1.0, "at_high_temperature_w_per_m_k": 1.2}, "thermodynamics": {"method": "Our harmonic sums over the same r²SCAN+rVV10 modes of our DFT code, at constant volume.", "known_error": "They weren't checked against measurements. They leave out anharmonicity, expansion, the glass transition and the configurational entropy.", "heat_capacity_j_per_g_k": {"100 K": 0.279, "150 K": 0.433, "200 K": 0.565, "250 K": 0.679, "300 K": 0.776, "400 K": 0.929, "500 K": 1.04, "600 K": 1.11}, "vibrational_entropy_at_300_k_j_per_k_and_mole_of_atoms": 13.7, "zero_point_energy_mev_per_atom": 111.0}, "vibrations": {"method": "Our sums over the same harmonic r²SCAN+rVV10 modes and Allen–Feldman diffusivities of our DFT code, with the cells pooled. A participation ratio is 1 where all atoms share a mode's energy equally.", "known_error": "They weren't checked against measurements. In four cells of various glasses, VASP's wavenumbers agreed within about 5 cm⁻¹ (root mean square). So small a cell describes the lowest band poorly, and overstates a localised mode's participation ratio.", "columns": ["per cent of the modes", "their mean diffusivity in mm²/s", "per cent of the conductivity at 300 K", "their mean participation ratio at Γ", "per cent of the infrared intensity at Γ, by the Born charges of every cell"], "by_wavenumber_per_cm": {"0 to 100": [6.3, 0.802, 18.7, 0.41, 0.0], "100 to 200": [11.2, 0.639, 25.7, 0.45, 0.2], "200 to 300": [10.9, 0.54, 19.5, 0.44, 0.9], "300 to 400": [11.5, 0.441, 15.1, 0.45, 3.3], "400 to 500": [9.9, 0.329, 8.5, 0.42, 5.9], "500 to 600": [6.2, 0.272, 3.7, 0.32, 3.4], "600 to 700": [7.4, 0.271, 3.5, 0.26, 4.0], "700 to 800": [5.9, 0.288, 2.4, 0.3, 4.3], "800 to 900": [5.8, 0.157, 1.0, 0.22, 6.9], "900 to 1000": [4.4, 0.102, 0.4, 0.15, 8.2], "1000 to 1100": [6.4, 0.171, 0.7, 0.15, 23.1], "1100 to 1200": [5.7, 0.212, 0.6, 0.17, 10.7], "1200 to 1300": [2.6, 0.168, 0.2, 0.09, 8.1], "1300 to 1400": [2.7, 0.199, 0.1, 0.09, 10.4], "1400 to 1500": [2.1, 0.201, 0.1, 0.07, 6.8], "1500 to 1600": [0.5, 0.101, 0.0, 0.04, 1.5], "1900 to 2000": [0.1, 0.015, 0.0, 0.02, 0.5], "2000 to 2100": [0.3, 0.069, 0.0, 0.03, 1.5]}}, "dielectric_response": {"method": "Perturbation theory in r²SCAN+rVV10 by our DFT code, on a shifted 2×2×2 mesh, with the ions' part from the harmonic modes at Γ. One soft mode can dominate that part in a cell, so these are medians over every cell.", "known_error": "These weren't themselves checked against measurements. In 356 oxide cells both constants were a median 2% above those of a method in VASP, whose static constant erred by about 25% against measured oxides. That one was 1.6 to 1.8 times too high for five of nine films with much La or Zr, and only 0.4 to 0.6 of the four highest measured constants, those of Nb₂O₅, SrTa₂O₆, LaLuO₃ and a bismuth borate.", "electronic_dielectric_constant": 2.24, "static_dielectric_constant": 4.04, "mean_born_charges_e": {"Al": 2.61, "B": 2.17, "N": -1.86, "O": -1.61, "Si": 3.21}}, "notes_on_the_results": {"caution": ["In these cells, as last relaxed in r²SCAN+rVV10 by our DFT code, boron has only two neighbours within 2 Å at 7 of 69 sites. The learned potential's fast quench often leaves such atoms, which a real glass needn't have. In r²SCAN+rVV10, cells with them typically have a harmonic mode at 1,800 to 2,100 cm⁻¹, which cells without them lack."]}, "run_times": ["r²SCAN+rVV10 relaxation, perturbation theory with a field and Allen–Feldman sums in our DFT code, 6 runs (96 to 101 atoms): 387 to 474 s each on 16 vCPUs (AMD EPYC)."]}